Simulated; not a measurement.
{"formula": "Li2B4O7", "space_group": "I4_1cd", "property": "the elastic constants, and the bulk, shear and Young's moduli", "method": {"name": "small strains, starting from the crystal as relaxed in BLYP", "program": "our DFT code", "run_in": "BLYP", "as_run": ["Our DFT code strained the relaxed crystal, in BLYP."], "by_quantity": ["bulk modulus: BLYP, Hill's mean"], "in_general": "The cell is strained slightly along each independent direction, its atoms are relaxed, and the elastic constants are read from the stresses, in the ground state's own method and magnetic order. The moduli are Hill's means for a dense polycrystal at 0 K. They say how a perfect crystal gives at first, and nothing of when it yields or breaks. Our DFT code, VASP or ABINIT gives the forces and stresses, and our own scripts fit the constants to them. Outside our DFT code they also relax the atoms, and they correct VASP's stress for its cutoff."}, "notes": ["Our DFT code strained the relaxed crystal, in BLYP."], "values": {"bulk_modulus_in_GPa": 43, "shear_modulus_in_GPa": 41, "Young's_modulus_in_GPa": 93}, "structure": {"cell": {"a": 9.614, "c": 11.169}, "sites": [["Li", "16b", 0.1767, 0.1872, 0], ["B", "16b", 0.0437, 0.1146, 0.7579], ["B", "16b", 0.0742, 0.3303, 0.6242], ["O", "8a", 0, 0, 0.1849], ["O", "16b", 0.0671, 0.3477, 0.103], ["O", "16b", 0.0801, 0.172, 0.3256], ["O", "16b", 0.1212, 0.2236, 0.6944]], "relaxed_in": "BLYP", "starting_structure": "a measured one from the Crystallography Open Database"}, "notes_on_the_results": {"notes": ["Elastic constants in GPa (atoms relaxed under strains of about 1%, x along a and y in the plane of a and b): C₁₁ = 119, C₁₂ = 15.6, C₁₃ = 27.8, C₃₃ = 42.8, C₄₄ = 54.2, C₆₆ = 52.2.", "A polycrystal, by Hill's mean: bulk modulus 42.9 GPa, shear modulus 40.6 GPa, Young's modulus 92.5 GPa, Poisson's ratio 0.14."]}, "run_times": {"this_calculation": ["Our DFT code, BLYP relaxation in a fixed cell for the elastic constants, 5 runs (52 atoms, 45 k-points): from 30 s (3 steps) to 2.2 min (7 steps) on 16 vCPUs, summing to 7.2 min."]}}